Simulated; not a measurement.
{"formula": "Pa2AmO6", "space_group": "P-3m1", "property": "band gap", "method": {"name": "HSE06, without phonons or spin–orbit coupling", "program": "dft", "known_error": "In our tests HSE06 left no gap in two magnets that are measured to have one of about 1 eV or more."}, "notes": ["The calculation keeps the crystal's symmetry, so it could miss a gap that needs orbitals or charges to order, or atoms to pair.", "The remaining notes are on the crystal's structure and ground state.", "Nearly all the compounds of Am from which the hull is built are copies of like elements' compounds, so a missing competing phase is likelier than usual.", "Few compounds of Pa have been made, so a missing competing phase is likelier than usual.", "A partly filled 5f shell has several states in r²SCAN, and a calculation can end in one that is up to 0.1 eV per atom above the lowest, with another gap and another ranking of the magnetic orders. In our tests against measurement, r²SCAN bound trivalent americium too weakly, by about 0.8 eV for each Am atom, and tetravalent by 0.4. So it can make americium divalent where it really isn't.", "The ground state's moments on americium are the spins alone, without the orbital moments that spin–orbit coupling brings. In trivalent americium, the usual kind, the orbital moment cancels the spin, so americium may really have no moment.", "r²SCAN can give a metal moments that are too large, or that the real one lacks, and can choose the wrong order."], "caution": "The crystal's structure or ground state is in some doubt; see the notes after the results.", "structure": {"cell": {"a": 3.897, "c": 9.343}, "sites": [["Pa", "2d", "1/3", "2/3", 0.3316], ["Am", "1a", 0, 0, 0], ["O", "2c", 0, 0, 0.2693], ["O", "2d", "1/3", "2/3", 0.1028], ["O", "2d", "1/3", "2/3", 0.5823]], "relaxed_in": "r²SCAN", "starting_structure": "a guess, made by putting other elements into another crystal's structure, with its cell estimated from like compounds, by learned potentials and a fit to DFT's volumes"}, "values": {"band_gap_eV": 0.0}, "ground_state": {"method": "r²SCAN", "program": "dft", "energy_above_hull_meV_per_atom": 6, "band_gap_eV": 0.0, "band_gap_with_spin_orbit_eV": 0.0, "magnetic_order": "antiferromagnetic"}, "repeats": [{"of": "relaxation and ground state", "report": ["It gave no result. It was stopped before it finished."]}], "notes_on_the_results": {"notes": ["The remaining notes are on the crystal's structure and ground state.", "r²SCAN puts the filled 5f levels of protactinium and americium too high and the empty ones too low, which can close a gap. Such salts are usually insulators, so the real crystal may well have a gap.", "Spin–orbit coupling takes the ground state's density of states at the Fermi level from 0.50 to 0.82 per eV per atom. So large a change may come from a sharp peak, and is then unreliable."]}, "run_times": {"this_property": ["HSE06 single point with band energies (18 atoms, 80 k-points, bands at 10 k-points, spin-polarised): 40 min on 16 vCPUs (Intel Xeon).", "HSE06 single point with band energies (18 atoms, 80 k-points, bands at 10 k-points, spin-polarised): 21 min on 32 vCPUs (Intel Xeon).", "PBEsol+U single point, 2 runs (18 atoms, 15 k-points, spin-polarised): 14 to 26 s each on 4 vCPUs (AMD EPYC).", "PBEsol+U search for the lowest filling of the orbitals (18 atoms, 15 k-points, spin-polarised, light settings): 2.5 min on 4 vCPUs (AMD EPYC).", "Together these used 22 vCPU-hours."]}}